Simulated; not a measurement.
{"formula": "NaRhO2", "space_group": "R-3m", "property": "band gap under pressure", "method": {"name": "r²SCAN, from cells of slightly less and more volume with the shape and atoms relaxed, at 0 K", "program": "dft", "known_error": "In our tests of r²SCAN on nine mostly stiff crystals without moments, the gap's dE/d ln V was on average 1.0 eV from the measured one and its dE/dP 7 meV per GPa, though a soft crystal's error per GPa can be many times that."}, "notes": ["The remaining notes are on the crystal's structure and ground state.", "In our tests on compounds of Rh, Ir, Pd, Pt or Au with oxygen or a halogen, the gap in r²SCAN was typically 30 to 50% narrower than HSE06's, which may itself be too wide."], "structure": {"cell": {"a": 3.116, "c": 15.318}, "sites": [["Na", "3a", 0, 0, 0], ["Rh", "3b", 0, 0, 0.5], ["O", "6c", 0, 0, 0.2337]], "relaxed_in": "r²SCAN", "starting_structure": "a measured one from the Crystallography Open Database"}, "values": {"gap_slope_with_pressure_meV_per_GPa": 17.3, "gap_slope_with_log_volume_eV": -2.23, "least_direct_gap_slope_with_log_volume_eV": -1.75, "hydrostatic_bulk_modulus_GPa": 129}, "ground_state": {"method": "r²SCAN", "program": "dft", "energy_above_hull_meV_per_atom": 0, "band_gap_eV": 1.72, "magnetic_order": "none"}, "notes_on_the_results": {"notes": ["With 2% less and more volume (steps of 0.02 in ln V), and the shape and atoms relaxed, the pressure changes by +2.71 and −2.46 GPa, which is a bulk modulus of 129 GPa. Each 1% of volume changes a by 0.22% and c by 0.56%.", "The r²SCAN gap changes by +45 meV when squeezed and by −44 meV when stretched, so dE/d ln V is −2.23 eV and dE/dP is 17.3 meV per GPa.", "The least direct gap changes by +36 meV when squeezed and by −34 meV when stretched, so its dE/d ln V is −1.75 eV and its dE/dP is 13.5 meV per GPa."]}, "run_times": {"this_property": ["r²SCAN relaxation in a fixed cell, 5 runs (4 atoms, 864 k-points): from 6 s (1 step) to 10 s (3 steps) on 4 vCPUs (AMD EPYC), summing to 40 s.", "r²SCAN single point with band energies, 3 runs (4 atoms, 256 k-points, bands at 73 k-points): 4 s each on 4 vCPUs (AMD EPYC), summing to 12 s.", "Together these used 3.5 vCPU-minutes."]}}